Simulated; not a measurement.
{"property": "core-level binding energies and their shifts (XPS)", "surface": "hydroxylated wurtzite ZnO(0001), with 5.6 bridging OH per nm²", "species": "What this step leaves on the surface.", "step": "Co-reactant's ligand exchange, on hydroxylated wurtzite ZnO(0001), with 5.6 bridging OH per nm²: first Sn(OMe)₄ monomer binds at O–H and loses OMe as MeOH; and in this step H₂O replaces the grafted group's OMe with OH, releasing MeOH", "equation": "O–Sn(OMe)₃* + H₂O → O–Sn(OH)(OMe)₂* + MeOH", "notation": "A star marks what is bound to the surface. The atoms before a grafted atom count the surface's hydrogens that its ligands have taken, and it may be bonded to more. OMe is methoxo.", "molecules": ["Sn(OMe)₄, tetramethoxotin", "H₂O, water", "MeOH, methanol"], "structure_from": "r²SCAN+rVV10 in our DFT code relaxed it, after a search with a learned potential. In that functional the step's energy is -0.02 eV, where a negative one is downhill. That doesn't show that the step occurs, and the product may have lower forms.", "series": ["Core levels after a step on several surfaces: first Sn(OMe)₄ monomer binds at X–H and loses OMe as MeOH; and in this step H₂O replaces the grafted group's OMe with OH, releasing MeOH, changing the surface", "Core levels after a step on hydroxylated wurtzite ZnO(0001), with 5.6 bridging OH per nm²: first SnL₄ binds at O–H and loses L as HL; and in this step H₂O replaces the grafted group's L with OH, releasing HL, changing the ligand L"], "slab": "The slab was cut from the bulk crystal, with 4 bilayers, of which the lowest 2 are held. It has one OH for every two top Zn, at places that were sought with the learned potential PET-MAD and ranked in r²SCAN+rVV10. Its back has H on half of the O, which fills its bands. Here its cell has 57 O, 48 Zn, 18 H, Sn and 2 C in all, on 1.08 nm², which makes 0.92 of the added species per nm². The slab is undoped, so the field of the crystal's spontaneous polarisation isn't screened by carriers.", "definition": "A binding energy is the energy that takes one electron out of that atom's core shell, with the other electrons relaxed and the nuclei held, as in the main line of an X-ray photoelectron spectrum (XPS). It counts from the clean face's vacuum level, with the substrate's own lines held where they are on the clean face, as spectra are aligned in practice. A measured spectrum counts from the sample's Fermi level, and so lies several eV lower, so it's the distances between the lines here, the substrate's included, that compare with one. A shift is this line less the other, so that a positive one is a higher binding energy. Its initial-state part is the change in the depth of the shell's Kohn–Sham level without a hole, and its final-state part is the rest, which is negative where the hole is better screened. Satellites, multiplets and vibrations are left out.", "method": "Plane-wave PAW DFT in VASP 6.6.1, in r²SCAN, HSE06 and PBEsol, all on that one structure, with a cutoff of 450 eV, real-space projectors, Gaussian smearing of 0.05 eV, the Γ point, and the Coulomb kernel cut off across the vacuum. The PAW files are O, Zn, H, Sn_d and C. Each energy is the difference of two self-consistent total energies, with and without the hole (ΔSCF). The hole is spherical and has no spin, and the rest of the core is frozen. The runs have no spin. The electron leaves the slab. Our own classical correction turns the thin slab, with a hole in every cell, into a thick solid with one hole. It treats the hole as a charge in a layered dielectric (after Komsa and Pasquarello, Phys. Rev. Lett. 110, 095505, 2013), whose permittivity is the slab's own answer to a field in r²SCAN. With a hole the bands' fillings are held, with few or no empty bands, so VASP's warnings of too few bands and of their order are expected. The energy is minimised until a step gains under 3 meV, or for at most 16 steps (twice, if those still gain over 30), in PBEsol from the ground state's orbitals, and then in each other functional from the last one's. That aims at the state which grows out of the ground state, though where the hole pulls an empty level down, electrons can drift into it. Charges are Bader's, from critic2, and count the hole's own. They're only a rough guide to a shift, since a hole makes its atom's basin swell, and the border between two atoms of one element moves easily. So a species' gain of Bader electrons overstates what the hole draws from the slab, most of all where its atom is bonded to the surface. A bond here is a distance within about 0.4 Å of the sum of two covalent radii.", "scale": "The calculation gives only differences, so each functional is made to match one measured line of each element, which no shift depends on: Sn 3d5/2 at 484.9 eV from the Fermi level in white tin (as given by the X-Ray Data Booklet), with HSE06 made to match r²SCAN on SnMe4 gas instead; O 1s at 539.9 eV in H2O gas (as given by Ozaki et al., 2016); C 1s at 290.84 eV in CH4 gas (as given by Wang and Chong, 2025); Zn 2p3/2 at 1021.8 eV from the Fermi level in zinc (as given by the X-Ray Data Booklet), with HSE06 made to match r²SCAN on ZnMe2 gas instead. ", "known_errors": "Our lab check was on OH, water and small molecules on oxides, half of them on TiO₂. r²SCAN missed 14 measured shifts between two lines of one element in one sample by 0.30 eV on average, or 11% of their mean size (HSE06 by 0.31 eV and PBEsol by 0.29 eV), and by 1.1 at most, and had the right sign in 14 of the 14 of 0.2 eV or more. It missed 4 distances between lines of unlike elements by 0.34 eV on average, or 0.16% (HSE06 by 0.26 eV and PBEsol by 0.53 eV), and by 0.5 at most. That met our own marks. It had no case like this one, with such a species on this sort of substrate, so these values' errors may be larger. The scale of Sn and Zn is set in a metallic crystal, and carries over to other materials less well. On such scales r²SCAN's binding energies of gases were off from measurements by -0.1 to +0.1 eV for Sn, -1.2 to -0.3 eV for Ti, -1.1 to -0.3 eV for Cr, +0.3 to +0.4 eV for Fe and +0.2 to +0.9 eV for Co (at most 0.3%), and no other element was tested. A distance between such a line and another element's has that error too, and shifts between like compounds should be surer. On the molecules by which we chose the PAW files, r²SCAN's shifts differed on average from those of all-electron PySCF, whose whole core relaxes, by 0.03 eV for Sn (1%; 5 molecules; 0.17 eV in the final-state part alone), 0.03 eV for O (2%; 8 molecules; 0.05 eV in the final-state part alone), 0.05 eV for C (1%; 10 molecules; 0.03 eV in the final-state part alone) and 0.14 eV for Zn (6%; 3 molecules; 0.29 eV in the final-state part alone). In tests on a few insulators and semiconductors, a line moved by 0.03 eV on average and 0.16 at most with the holes twice as far apart, at the same coverage (21 holes, in PBEsol); by 0.03 eV on average and 0.10 at most with a thicker slab (9 holes, in PBEsol); by 0.01 eV on average and 0.08 at most with a finer k-mesh (15 holes, in PBEsol); by 0.03 eV on average and 0.13 at most with a cutoff of 600 eV and exact projectors (9 holes, in r²SCAN). Between our thin slabs of one compound, the distance of the substrate's own lines from each other varies by up to about 0.4 eV (0.7 in SrTiO₃). No shift of a surface species from a free molecule was checked against measurements, and such a one also has the error of the face's vacuum level. The lines are for this coverage, and include the field of the species in the other cells. In three PBEsol tests outside metals, a quarter of the coverage moved a line by 0.14 to 0.37 eV, or 14 to 27% of the species' change to the vacuum level. A line also depends on its structure: bonds 0.02 Å shorter moved one molecule's Hf 4f by 0.22 eV.", "substrate": {"about": "Its own lines are of a hole on one atom near the clean slab's middle, which is only 5 Å under its outermost atoms, moved by their initial-state shifts to the mean of that element's atoms there.", "doubt": "This polar slab has a field of its own, which tilted the inner levels by about 0.14 eV a bilayer in a PBEsol test of one ending. That lowers the top's lines against the substrate's own by roughly 0.2 eV, which isn't taken out, and can be most of a shift.", "binding_energy_eV": {"Zn 2p3/2": {"r²SCAN": 1024.07, "HSE06": 1024.06, "PBEsol": 1024.09}, "O 1s": {"r²SCAN": 533.28, "HSE06": 533.11, "PBEsol": 533.52}}, "standard_deviation_of_those_atoms'_levels_in_r²SCAN_eV": {"Zn": 0.13, "O": 0.07}, "electronic_permittivity_in_the_slab's_middle_in_r²SCAN": 4.6, "change_of_the_vacuum_level_from_the_clean_face's_in_r²SCAN_eV": 1.13}, "lines": [{"line": "Sn 3d5/2", "atom": "Sn1", "which_is": "Sn in C2H7O3Sn, bonded to 3 O, and to 2 O of the surface", "atoms_like_it_with_itself": 1, "bond_lengths_ang": {"O": [1.97, 2.04, 2.08], "surface O": [1.95, 2.08]}, "height_over_the_clean_face's_outermost_heavy_atom_ang": 1.4, "binding_energy_eV": {"r²SCAN": 489.73, "HSE06": 489.9, "PBEsol": 489.51}, "shifts": [{"from": "free Sn(OMe)4's Sn bonded to 4 O", "eV": {"r²SCAN": -3.11, "HSE06": -3.11, "PBEsol": -3.14}, "initial-state_part_in_r²SCAN_eV": -1.9, "final-state_part_in_r²SCAN_eV": -1.21}], "in_r²SCAN": {"bader_charge_without_and_with_the_hole_e": [2.44, 2.72], "species'_gain_of_bader_electrons_with_the_hole": 0.39, "correction_for_the_hole's_images_already_included_eV": 3.23}}, {"line": "O 1s", "atom": "O2", "which_is": "O in C2H7O3Sn, bonded to C and Sn, and to Zn of the surface", "atoms_like_it_with_itself": 1, "bond_lengths_ang": {"C": [1.41], "Sn": [2.08], "surface Zn": [2.01]}, "height_over_the_clean_face's_outermost_heavy_atom_ang": 0.7, "binding_energy_eV": {"r²SCAN": 534.91, "HSE06": 534.88, "PBEsol": 534.96}, "shifts": [{"from": "the substrate's own line", "eV": {"r²SCAN": 1.63, "HSE06": 1.77, "PBEsol": 1.44}, "initial-state_part_in_r²SCAN_eV": 0.69, "final-state_part_in_r²SCAN_eV": 0.94}, {"from": "free Sn(OMe)4's O bonded to C and Sn", "eV": {"r²SCAN": -2.47, "HSE06": -2.52, "PBEsol": -2.52}, "initial-state_part_in_r²SCAN_eV": -1.26, "final-state_part_in_r²SCAN_eV": -1.21}], "in_r²SCAN": {"bader_charge_without_and_with_the_hole_e": [-1.22, -0.73], "species'_gain_of_bader_electrons_with_the_hole": 0.26, "correction_for_the_hole's_images_already_included_eV": 3.15}}, {"line": "C 1s", "atom": "C3", "which_is": "C in C2H7O3Sn, bonded to 3 H and O", "atoms_like_it_with_itself": 2, "bond_lengths_ang": {"H": [1.1, 1.1, 1.1], "O": [1.4]}, "height_over_the_clean_face's_outermost_heavy_atom_ang": 2.0, "binding_energy_eV": {"r²SCAN": 289.47, "HSE06": 289.53, "PBEsol": 289.35}, "shifts": [{"from": "free Sn(OMe)4's C bonded to 3 H and O", "eV": {"r²SCAN": -2.6, "HSE06": -2.58, "PBEsol": -2.68}, "initial-state_part_in_r²SCAN_eV": -1.3, "final-state_part_in_r²SCAN_eV": -1.3}], "in_r²SCAN": {"bader_charge_without_and_with_the_hole_e": [0.58, -0.55], "species'_gain_of_bader_electrons_with_the_hole": 0.16, "range_of_the_like_atoms'_initial-state_shifts_from_this_one_eV": [0.0, 0.22], "correction_for_the_hole's_images_already_included_eV": 3.35}}, {"line": "O 1s", "atom": "O4", "which_is": "O in C2H7O3Sn, bonded to C and Sn", "atoms_like_it_with_itself": 1, "bond_lengths_ang": {"C": [1.4], "Sn": [2.04]}, "height_over_the_clean_face's_outermost_heavy_atom_ang": 1.8, "binding_energy_eV": {"r²SCAN": 534.25, "HSE06": 534.24, "PBEsol": 534.3}, "shifts": [{"from": "the substrate's own line", "eV": {"r²SCAN": 0.97, "HSE06": 1.13, "PBEsol": 0.78}, "initial-state_part_in_r²SCAN_eV": -0.07, "final-state_part_in_r²SCAN_eV": 1.04}, {"from": "free Sn(OMe)4's O bonded to C and Sn", "eV": {"r²SCAN": -3.14, "HSE06": -3.16, "PBEsol": -3.18}, "initial-state_part_in_r²SCAN_eV": -2.02, "final-state_part_in_r²SCAN_eV": -1.12}], "in_r²SCAN": {"bader_charge_without_and_with_the_hole_e": [-1.22, -0.71], "species'_gain_of_bader_electrons_with_the_hole": 0.23, "correction_for_the_hole's_images_already_included_eV": 3.31}}, {"line": "O 1s", "atom": "O5", "which_is": "O in C2H7O3Sn, bonded to H and Sn", "atoms_like_it_with_itself": 1, "bond_lengths_ang": {"H": [0.96], "Sn": [1.97]}, "height_over_the_clean_face's_outermost_heavy_atom_ang": 3.3, "binding_energy_eV": {"r²SCAN": 534.94, "HSE06": 534.98, "PBEsol": 534.9}, "shifts": [{"from": "the substrate's own line", "eV": {"r²SCAN": 1.66, "HSE06": 1.87, "PBEsol": 1.38}, "initial-state_part_in_r²SCAN_eV": 0.2, "final-state_part_in_r²SCAN_eV": 1.46}, {"from": "free H2O's O bonded to 2 H", "eV": {"r²SCAN": -4.96, "HSE06": -4.92, "PBEsol": -5.0}, "initial-state_part_in_r²SCAN_eV": -1.87, "final-state_part_in_r²SCAN_eV": -3.09}], "in_r²SCAN": {"bader_charge_without_and_with_the_hole_e": [-1.25, -0.75], "species'_gain_of_bader_electrons_with_the_hole": 0.26, "correction_for_the_hole's_images_already_included_eV": 3.52}}, {"line": "O 1s", "atom": "O6", "which_is": "surface O bonded to H and Zn, and to Sn of the species", "atoms_like_it_with_itself": 1, "bond_lengths_ang": {"H": [0.97], "Zn": [2.04], "species Sn": [2.08]}, "height_over_the_clean_face's_outermost_heavy_atom_ang": 0.7, "binding_energy_eV": {"r²SCAN": 535.31, "HSE06": 535.31, "PBEsol": 535.25}, "shifts": [{"from": "the substrate's own line", "eV": {"r²SCAN": 2.03, "HSE06": 2.2, "PBEsol": 1.72}, "initial-state_part_in_r²SCAN_eV": 0.92, "final-state_part_in_r²SCAN_eV": 1.11}], "in_r²SCAN": {"bader_charge_without_and_with_the_hole_e": [-1.27, -0.82], "correction_for_the_hole's_images_already_included_eV": 3.13}}, {"line": "Zn 2p3/2", "atom": "Zn7", "which_is": "surface Zn bonded to 3 O, and to O of the species", "atoms_like_it_with_itself": 1, "bond_lengths_ang": {"O": [1.97, 1.97, 2.02], "species O": [2.01]}, "height_over_the_clean_face's_outermost_heavy_atom_ang": -1.2, "binding_energy_eV": {"r²SCAN": 1024.38, "HSE06": 1024.44, "PBEsol": 1024.31}, "shifts": [{"from": "the substrate's own line", "eV": {"r²SCAN": 0.31, "HSE06": 0.38, "PBEsol": 0.22}, "initial-state_part_in_r²SCAN_eV": 0.11, "final-state_part_in_r²SCAN_eV": 0.2}], "in_r²SCAN": {"bader_charge_without_and_with_the_hole_e": [1.3, 1.88], "correction_for_the_hole's_images_already_included_eV": 2.92}}, {"line": "O 1s", "atom": "O8", "which_is": "surface O bonded to 2 Zn, and to Sn of the species", "atoms_like_it_with_itself": 1, "bond_lengths_ang": {"Zn": [1.99, 2.19], "species Sn": [1.95]}, "height_over_the_clean_face's_outermost_heavy_atom_ang": 0.2, "binding_energy_eV": {"r²SCAN": 532.79, "HSE06": 532.72, "PBEsol": 532.96}, "shifts": [{"from": "the substrate's own line", "eV": {"r²SCAN": -0.49, "HSE06": -0.39, "PBEsol": -0.57}, "initial-state_part_in_r²SCAN_eV": -0.58, "final-state_part_in_r²SCAN_eV": 0.09}], "in_r²SCAN": {"bader_charge_without_and_with_the_hole_e": [-1.25, -0.78], "correction_for_the_hole's_images_already_included_eV": 3.08}}, {"line": "Zn 2p3/2", "atom": "Zn9", "which_is": "surface Zn bonded to 4 O", "atoms_like_it_with_itself": 1, "bond_lengths_ang": {"O": [1.96, 1.96, 2.0, 2.13]}, "height_over_the_clean_face's_outermost_heavy_atom_ang": -1.3, "binding_energy_eV": {"r²SCAN": 1024.76, "HSE06": 1024.84, "PBEsol": 1024.67}, "shifts": [{"from": "the substrate's own line", "eV": {"r²SCAN": 0.69, "HSE06": 0.78, "PBEsol": 0.58}, "initial-state_part_in_r²SCAN_eV": 0.52, "final-state_part_in_r²SCAN_eV": 0.17}], "in_r²SCAN": {"bader_charge_without_and_with_the_hole_e": [1.29, 1.85], "correction_for_the_hole's_images_already_included_eV": 2.89}}], "agreement_of_the_functionals": {"shifts_whose_sign_they_agree_on": 12, "shifts_whose_sign_they_disagree_on": 0, "their_mean_span": "0.21 eV, or 10% of the shifts' mean size"}, "clean_face's_top_atoms'_binding_energies_in_r²SCAN_eV": ["O bonded to H and 3 Zn, 0.0 Å deep: 534.63", "Zn bonded to 5 O, 1.1 Å deep: 1024.53", "Zn bonded to 4 O, 1.4 Å deep: 1024.38", "O bonded to 4 Zn, 1.7 Å deep: 533.29", "O bonded to 4 Zn, 2.1 Å deep: 533.06"], "structure": {"about": "In Å, with z along the outward normal. The atoms with lines are numbered, and the rest of the species and the slab's nearest atoms follow.", "cell_ang": [[11.174, 0.0, 0.0], [-5.587, 9.677, 0.0], [0.0, 0.0, 25.0]], "atoms": ["Sn1 0.00 0.00 0.00", "O2 1.79 -0.83 -0.65", "C3 -2.26 1.84 0.58", "O4 -1.94 0.49 0.39", "O5 0.61 -0.11 1.87", "O6 -0.89 -1.74 -0.72", "Zn7 1.87 -0.47 -2.63", "O8 0.36 1.47 -1.23", "Zn9 1.78 -3.86 -2.71", "C 2.30 -2.01 -0.05", "H 3.34 -2.16 -0.36", "H 2.27 -1.91 1.04", "H 1.72 -2.90 -0.33", "H -2.27 2.41 -0.36", "H -1.56 2.36 1.26", "H -3.26 1.92 1.03", "H -0.15 0.01 2.45", "H -1.80 -1.68 -0.41", "O 2.85 -5.43 -3.19", "O -0.03 -3.59 -3.39", "O 2.80 1.21 -3.11", "O 0.04 -0.48 -3.35", "Zn -0.88 1.20 -2.76", "O 2.80 -2.20 -3.13", "Zn -0.98 -2.02 -2.74", "O 0.78 -5.24 -1.42", "Zn 1.63 2.76 -2.45", "H 0.66 -8.52 -0.45", "H 0.69 -5.14 -0.47", "O -0.01 2.76 -3.54", "Zn 1.70 -6.98 -2.51", "Zn 4.74 -2.10 -2.76", "H 6.16 -2.05 -0.43", "H 0.55 4.21 -0.47", "O 0.70 4.39 -1.41", "Zn -0.85 -5.26 -2.73", "O 0.70 -8.51 -1.41", "Zn 2.81 -5.36 -5.19", "Zn 2.79 1.16 -5.13", "O 6.29 -2.07 -1.38", "O 1.88 -3.73 -5.84"]}, "run_times": ["the ground state of a slab in VASP, in PBEsol and then r²SCAN and then HSE06, with its answer to a field (126 atoms): 2,310 s on 16 vCPUs (AMD EPYC).", "a core hole of a slab in VASP, in PBEsol and then r²SCAN and then HSE06, 9 runs (126 atoms): 1,091 to 1,674 s each on 16 vCPUs (AMD EPYC, Intel Xeon)."]}